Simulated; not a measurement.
{"formula": "Tl3Pr2TbS6", "space_group": "C2/m", "property": "electric field gradients and quadrupole couplings", "method": {"name": "r²SCAN+rVV10", "program": "our DFT code", "known_error": "In our tests on 74 crystals, 83 quadrupole couplings of various elements lay typically 10% from the measured ones, and within 25% four times in five, though small ones can be far off."}, "notes": ["The gradients are for atoms at rest. Vzz is the tensor's principal value of largest size. A coupling is the size of eQVzz/h, for the isotope's tabulated quadrupole moment Q (Stone, IAEA, INDC(NDS)-0833, 2021). A site's number counts its element's sites in the structure's order.", "Spin–orbit coupling is left out, which can move the gradients at and beside Tl. In our tests it moved some heavy elements' by next to nothing, and Bi's in Bi₂Se₃ by over half.", "We haven't compared a gradient at Tl1 and Tl2 with measurement, so the known error doesn't cover it.", "Any hyperfine field from the 4f moments of Pr and Tb is left out.", "The remaining notes are on the crystal's structure and ground state.", "Pr and Tb are calculated as trivalent, with their 4f electrons held in the core, so those moments and levels are left out. Their PAW files are pslibrary's, regenerated with an added f projector that was set by agreement with VASP.", "The gap in r²SCAN+rVV10 is typically 20 to 30% too narrow, by our tests.", "The ground state's values with spin–orbit coupling are our DFT code's without it, plus the changes that VASP finds in r²SCAN, since our DFT code can't add it with our PAW files that hold 4f electrons in the core."], "structure": {"cell": {"a": 7.146, "b": 12.374, "c": 7.802, "beta": 107.76}, "sites": [["Tl", "2a", 0, 0, 0], ["Tl", "4g", 0, 0.3323, 0], ["Pr", "4h", 0, 0.1667, 0.5], ["Tb", "2d", 0, 0.5, 0.5], ["S", "4i", 0.2463, 0, 0.708], ["S", "8j", 0.2302, 0.3385, 0.7055]], "relaxed_in": "r²SCAN+rVV10", "starting_structure": "a calculated one from the Alexandria database"}, "values": {"sites": {"Tl1": {"Vzz_1e21_V_per_m2": -6.93, "asymmetry": 0.41}, "Tl2": {"Vzz_1e21_V_per_m2": -6.42, "asymmetry": 0.11}, "Pr": {"Vzz_1e21_V_per_m2": null}, "Tb": {"Vzz_1e21_V_per_m2": null}, "S1": {"Vzz_1e21_V_per_m2": 1.07, "asymmetry": 0.07, "Vzz_axis": "at 55° to its shortest bond (to Tb)", "isotope": "33S", "quadrupole_coupling_size_MHz": 1.8, "highest_NQR_line_MHz": 0.902}, "S2": {"Vzz_1e21_V_per_m2": 0.97, "asymmetry": 0.05, "Vzz_axis": "at 55° to its shortest bond (to Tb)", "isotope": "33S", "quadrupole_coupling_size_MHz": 1.63, "highest_NQR_line_MHz": 0.814}}}, "ground_state": {"method": "r²SCAN+rVV10", "program": "our DFT code", "energy_above_hull_meV_per_atom": 4, "magnetic_order_without_4f_moments": "none"}, "notes_on_the_results": {"notes": ["In 10²¹ V/m², Vzz comes out as +4.39 (asymmetry 0.13) at Pr and +2.19 (asymmetry 0.42) at Tb. That isn't given as a value, since the 4f electrons are frozen as a round shell, which leaves out their own gradient.", "By Löwdin's projections, S1's p orbital along the axis of Vzz holds 1.56 electrons, and the two across it 1.60 each on average; S2's p orbital along the axis of Vzz holds 1.56 electrons, and the two across it 1.60 each on average. These counts move charge from anions to cations, so they compare only between sites with like neighbours, and to about 0.03 electron. In our tests an imbalance of under 0.2 electron followed the gradient poorly."]}, "run_times": {"this_property": ["Our DFT code, r²SCAN+rVV10 single point with electric field gradients (12 atoms, 135 k-points): 15 s on 16 vCPUs (Intel Xeon).", "Our DFT code, r²SCAN+rVV10 single point (12 atoms, 135 k-points): 15 s on 16 vCPUs (Intel Xeon).", "Together these used 8.0 vCPU-minutes."]}}